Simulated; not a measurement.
{"formula": "La2SiO4I2", "space_group": "P-1", "property": "spin–orbit splittings at the band edges", "method": {"name": "r²SCAN with spin–orbit coupling", "program": "dft", "known_error": "In our tests on 11 semiconductors with no atom heavier than tellurium, r²SCAN's split-off energies were typically 5% under the measured ones (in Carrier and Wei, arXiv:cond-mat/0403409), while its gaps are usually too narrow, and its spin splittings have had only one test against measurement (Sakano et al., arXiv:1205.3005)."}, "notes": ["The bands, and so the gap, were made self-consistent with spin–orbit coupling, with no atom moved.", "The crystal has an inversion, which with time reversal keeps every level twofold, so no band's spins are split.", "Coordinates of k are in the reciprocal axes of the conventional cell.", "The remaining notes are on the crystal's structure and ground state.", "The gap in r²SCAN+rVV10 is typically 20 to 30% too narrow, by our tests.", "With spin–orbit coupling a gap in r²SCAN+rVV10 is usually too narrow, so it needn't be nearer the real one than the gap without."], "caution": "The crystal's structure or ground state is in some doubt; see the notes after the results.", "structure": {"cell": {"a": 8.443, "b": 8.555, "c": 11.933, "alpha": 109.26, "beta": 99.2, "gamma": 90.04}, "sites": [["La", "2i", 0.1378, 0.2824, 0.309], ["La", "2i", 0.2141, 0.0694, 0.6309], ["La", "2i", 0.2765, 0.782, 0.3089], ["La", "2i", 0.3457, 0.5704, 0.6316], ["Si", "2i", 0.0552, 0.6963, 0.4767], ["Si", "2i", 0.4338, 0.1968, 0.477], ["O", "2i", 0.0548, 0.8556, 0.4303], ["O", "2i", 0.1244, 0.7639, 0.6222], ["O", "2i", 0.125, 0.3744, 0.5339], ["O", "2i", 0.183, 0.5776, 0.4064], ["O", "2i", 0.2741, 0.0779, 0.4074], ["O", "2i", 0.3905, 0.8732, 0.5332], ["O", "2i", 0.4132, 0.356, 0.4305], ["O", "2i", 0.4306, 0.2643, 0.6226], ["I", "2i", 0.0155, 0.0949, 0.8622], ["I", "2i", 0.1462, 0.5453, 0.8414], ["I", "2i", 0.3524, 0.4061, 0.1374], ["I", "2i", 0.49, 0.9579, 0.1606]], "relaxed_in": "r²SCAN+rVV10", "starting_structure": "a calculated one from the Materials Project"}, "values": {"r²SCAN_gap_without_the_coupling_eV": 3.66, "r²SCAN_gap_with_the_coupling_eV": 3.45, "valence_top_at": "Γ", "conduction_bottom_at": "zone-boundary point k = (0, 0, 0.5)", "valence_spin_splitting_meV": 0, "valence_spin_splitting_coefficient_α_eV_Å": 0, "conduction_spin_splitting_meV": 0, "conduction_spin_splitting_coefficient_α_eV_Å": 0}, "ground_state": {"method": "r²SCAN+rVV10", "program": "dft", "energy_above_hull_meV_per_atom": 7, "magnetic_order": "none"}, "notes_on_the_results": {"notes": ["Without the coupling, neither edge is a threefold level that lies clear of the other bands, so no split-off energy is given.", "The remaining notes are on the crystal's structure and ground state.", "The ground state's band edges weren't searched for again with spin–orbit coupling, so its gap with that may be too wide."]}, "run_times": {"this_property": ["r²SCAN single point, 2 runs (36 atoms): 8 s (12 k-points) and 27 s (54 k-points) on 16 vCPUs (AMD EPYC).", "r²SCAN single point with band energies, 3 runs (36 atoms, 12 k-points): from 17 s (bands at 15 k-points) to 64 s (bands at 83 k-points) on 16 vCPUs (AMD EPYC), summing to 99 s.", "r²SCAN+SOC single point with band energies (36 atoms, 12 k-points, with a search for the band edges over many further k-points): 56 s on 16 vCPUs (AMD EPYC).", "Together these used 51 vCPU-minutes."]}}